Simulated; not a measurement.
{"formula": "NiPd3Ge4", "space_group": "Pm", "property": "optical response and colour of a metal", "method": {"name": "r²SCAN", "program": "dft", "known_error": "In our tests on 21 metals, its reflectance near 633 nm missed the measured one by 4 percentage points in the median, but by 19 to 28 in copper, TiN and AuAl₂, and in an earlier test by 38 in VN."}, "notes": ["The spectrum is that of independent particles, without local fields or spin–orbit coupling. The free electrons' damping isn't calculated, but taken as 0.1 eV. The transitions between bands are smeared by 0.1 eV, and their lifetimes, which would smooth peaks and dips, are left out.", "A reflectance is a flat surface's at normal incidence, and the colour is that of its mirror reflection in daylight. They and ε are means over polarisations. The film is free-standing and has that mean ε, and the sunlight is AM1.5G. The sphere is far smaller than the wavelength, and a value for a range is a mean over photon energy.", "The lowest plasmon is taken as the first energy at which ε₁ rises through zero with an ε₂ under 2, or under 5 if that zero is sharp. The strongest peak of energy loss can lie far higher. Over 8 eV ε₁ often grazes zero, so the plasmon can be many eV wide, and another zero could have counted. Its energy hasn't been tested against measurement."], "values": {"unscreened_plasma_energy_of_free_electrons_eV": 4.94, "least_unscreened_plasma_energy_over_polarisations_eV": 4.39, "polarisation_of_plasmon_and_onset": "in the direction in which the crystal conducts best", "lowest_plasmon_eV": 17.9, "interband_onset_eV": null, "reflectance_percent": {"450 nm": 54, "550 nm": 56, "633 nm": 55, "650 nm": 55}, "permittivity_at_633_nm": {"ε1": 2.2, "ε2": 23}, "interband_ε2": {"0.5 eV": 58, "0.75 eV": 32, "1 eV": 25, "1.25 eV": 25, "1.5 eV": 23, "2 eV": 23, "3 eV": 15, "5 eV": 9.5}, "colour_CIELAB": {"L*": 80, "a*": -2, "b*": 1, "C*": 2}, "sunlight_absorbed_by_an_opaque_piece_percent": 41, "daylight_through_a_10_nm_film_percent": 20, "width_of_hyperbolic_range_eV": 0.0, "absorption_of_a_small_sphere_in_water_um2_per_um3": {"400 to 700 nm": 14, "700 to 1350 nm": 5.5}, "mean_interband_ε2_from_800_to_2500_nm": 30}, "structure": {"cell": {"a": 5.67, "b": 3.536, "c": 6.165, "beta": 90.06}, "sites": [["Ni", "1a", 0, 0, 0], ["Pd", "1a", 0.4974, 0, 0.1125], ["Pd", "1b", 0.0079, 0.5, 0.6177], ["Pd", "1b", 0.5036, 0.5, 0.4974], ["Ge", "1a", 0.3117, 0, 0.7348], ["Ge", "1a", 0.8244, 0, 0.3753], ["Ge", "1b", 0.1779, 0.5, 0.2132], ["Ge", "1b", 0.7051, 0.5, 0.8952]], "relaxed_in": "r²SCAN", "starting_structure": "a calculated one from the Open Quantum Materials Database"}, "ground_state": {"method": "r²SCAN", "program": "dft", "energy_above_hull_meV_per_atom": 17, "magnetic_order": "none"}, "notes_on_the_results": {"notes": ["The free electrons' plasma energy is 4.94 eV (5.2 along b, 5.1 along a and 4.4 along c). The plasmon is given for light polarised in the direction in which the crystal conducts best. With the transitions between bands, the lowest plasmon lies at 17.90 eV, where that polarisation's ε₁ rises through zero and ε₂, with the free electrons' part, is 0.84.", "For light polarised in the direction in which the crystal conducts best, the ε₂ of the transitions between bands is already over 1 at 0.3 eV, the lowest energy that is looked at, so no onset is given. A clear window, in which it stays under 1 just above the plasmon, is looked for only where the plasmon lies under 5 eV.", "At 633 nm, by axis, ε is −2.7 + 26i along b, 3.4 + 23i at 22° from c and 5.9 + 21i at 22° from a. Depending on the polarisation, the reflectance runs from 51 to 60%, a contrast of 9 points.", "The absorption of a small sphere of it in water has no strong, clear peak between 0.5 and 5 eV, but rises to 56 μm² per μm³ by 5 eV. The sphere's plasmon needs ε₁ near −3.5 and a small ε₂.", "From 1.08 eV to 2.68 eV, ε₁ is negative for one polarisation and positive for another, and that is the widest of several such stretches. But to count as hyperbolic it has to be larger in size than ε₂ in both, and no such range is 0.05 eV wide. Within that stretch it comes nearest at 2.15 eV, where ε is −5.9 + 23i along b and 5.5 + 22i along a."]}, "run_times": {"this_property": ["r²SCAN single point with independent-particle optics (8 atoms, 480 k-points, 240-point k-mesh for the optics, 124 bands, k·p interpolation between the k-points): 2.9 min on 4 vCPUs (AMD EPYC)."]}}